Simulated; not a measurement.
{"formula": "Ag4CuCl7", "space_group": "Cm", "property": "magnetic ground state among collinear orders", "method": {"name": "r²SCAN+rVV10", "program": "dft", "known_error": "On oxides and halides that come out as metals without a U in our tests, it told rightly whether a magnet has a net moment or is an antiferromagnet in 25 of 44, and gave moments to 32 of 38 that have no magnetic order. Its competing phases and elements may have used any of our builds. Put on one zero, their energies agreed within 0.13 meV per atom in nine of ten, but about one magnetic run in fifty ended in another state."}, "notes": ["The moments are spins alone, and a site's is that within a sphere whose radius is about 0.4 of its atom's shortest bond.", "A label such as Ag2 counts that element's sites, in the structure's order.", "r²SCAN binds monovalent Cu in halides too weakly against divalent Cu and the metal, by 0.3 to 0.5 eV for each Cu atom in our tests against measurement. So it makes the real CuCl, CuBr and CuI unstable, and halides with less Cu too stable.", "Without a U, r²SCAN+rVV10 can turn an insulating oxide or halide with moments into a metal.", "r²SCAN+rVV10 can give a metal moments that are too large, or that the real one lacks, and can choose the wrong order."], "caution": "Some of these results are doubtful; see the notes after them.", "values": {"magnetic_order": "ferromagnetic", "kind_of_order_is_decided_in_this_method": false, "net_moment_μB_per_formula_unit": 1.45, "magnetisation_T": 0.068, "site_moments_μB": {"Ag2": 0.05, "Ag3": 0.04, "Ag4": 0.15, "Cu": 0.55, "Cl1": 0.13, "Cl2": 0.09, "Cl3": 0.1, "Cl4": 0.03, "Cl5": 0.04, "Cl6": 0.11, "Cl7": 0.06}, "spin_polarisation_at_fermi_level_percent": -44, "list_of_orders": [{"order": "spins opposed in none of the Cu–Cu pairs at 3.66 Å, none at 6.44 Å and all at 11.31 Å", "energy_meV_per_magnetic_atom": -1.6}, {"order": "parallel spins", "energy_meV_per_magnetic_atom": 0}, {"order": "spins opposed in none of the Cu–Cu pairs at 3.66 Å, all at 6.44 Å and none at 11.31 Å", "energy_meV_per_magnetic_atom": 2.9}, {"order": "spins opposed in all of the Cu–Cu pairs at 3.66 Å, half at 6.44 Å and half at 11.31 Å", "energy_meV_per_magnetic_atom": 8.4}]}, "structure": {"cell": {"a": 12.344, "b": 3.659, "c": 13.749, "beta": 127.18}, "sites": [["Ag", "2a", 0, 0, 0], ["Ag", "2a", 0.0824, 0, 0.7836], ["Ag", "2a", 0.2109, 0, 0.5978], ["Ag", "2a", 0.7787, 0, 0.3507], ["Cu", "2a", 0.4076, 0, 0.2009], ["Cl", "2a", 0.0714, 0, 0.2562], ["Cl", "2a", 0.3408, 0, 0.0069], ["Cl", "2a", 0.4682, 0, 0.3934], ["Cl", "2a", 0.4825, 0, 0.8421], ["Cl", "2a", 0.6622, 0, 0.7048], ["Cl", "2a", 0.729, 0, 0.1423], ["Cl", "2a", 0.8248, 0, 0.553]], "relaxed_in": "r²SCAN+rVV10", "starting_structure": "a calculated one from the Alexandria database"}, "ground_state": {"method": "r²SCAN+rVV10", "program": "dft", "energy_above_hull_meV_per_atom": 29}, "notes_on_the_results": {"notes": ["By their coarse meshes of k-points, the list's energies can be several meV off.", "The polarisation is averaged over about 0.1 eV, and is negative since it favours the minority spin.", "The crystal's relaxation moved far from the starting structure.", "The crystal's strongest bonds, judged by their lengths, formed layers before its relaxation, and now form a three-dimensional network.", "The magnetic order is undecided, since the lowest states are too close to rank with confidence. One of them has opposed spins and no net moment, and the values are for another.", "This is the lowest state found from 23 collinear starts. The list's distances and energies, per Cu, are from rougher runs with fewer k-points, on the structure relaxed from parallel spins. With the full k-points, and relaxed only where that promised a gain, the best other state lies 0.1 meV per Cu higher. The list leaves out the state without moments, which lies at +164.", "It isn't a half-metal: the majority spin has a gap of 2.54 eV, but the Fermi level lies 0.12 eV below it."]}}